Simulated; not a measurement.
{"formula": "AgI", "space_group": "P6_3mc", "property": "the band gap as a Kohn–Sham gap plus an explicit derivative discontinuity", "method": {"name": "the GLLB-SC potential, starting from the crystal as relaxed in r²SCAN+rVV10", "program": "GPAW 26.7.0", "run_in": "GLLB-SC", "in_general": "Kuisma and colleagues' potential (2010) models exact exchange, and jumps when an electron is added. It runs self-consistently on the ground state's structure, in any antiferromagnetic order, without spin–orbit coupling. Against measured gaps (Tran and Blaha's list, 2017), at measured cells, ours err by 0.35 eV without bias for 29 common s–p semiconductors. They average 0.8 eV too high for 19 wide-gap insulators, and 0.9 too low for four copper(I) compounds. GPAW gives the levels and the discontinuity, and our own scripts find the band edges. Any check in JDFTx uses pseudopotentials from an atomic solver of our own, since it can't read GPAW's files."}, "values": {"band_gap_in_GLLB-SC_in_eV": 2.56, "excess_of_the_least_direct_gap_over_the_band_gap_in_GLLB-SC_in_eV": 0}, "structure": {"cell": {"a": 4.605, "c": 7.538}, "sites": [["Ag", "2b", "1/3", "2/3", 0], ["I", "2b", "1/3", "2/3", 0.3742]], "relaxed_in": "r²SCAN+rVV10", "starting_structure": "a measured one from the Crystallography Open Database"}, "notes_on_the_results": {"notes": ["Band gap in GLLB-SC, by GPAW, on the structure that r²SCAN+rVV10 gave: 2.56 eV, direct, at Γ.", "The Kohn–Sham levels lie 1.75 eV apart, and the derivative discontinuity raises the empty ones by 0.80 eV.", "Band gap in r²SCAN+rVV10 itself, by our DFT code in the ground state: 1.79 eV, direct, at Γ."]}, "run_times": {"this_calculation": ["GPAW, GLLB-SC ground state and band-edge search (4 atoms, 75 k-points): 38 s on 16 vCPUs (AMD EPYC)."]}}